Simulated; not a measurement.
{"formula": "Sr2Ca(PO4)2", "space_group": "R-3m", "property": "electronic permittivity and Born charges", "method": {"name": "HSE06 perturbation theory, with the ions held, on the structure from r²SCAN", "program": "dft", "known_error": "In our tests of HSE06 on 19 crystals without moments, the electronic permittivity was typically 2% from the measured one, and at worst 35% too low."}, "notes": ["The indices and the reflectance, at normal incidence, hold well below the gap and above the vibrations, and the polarisability is by Clausius and Mossotti's relation. A single permittivity is a mean over directions, and the single index and the reflectance follow from the mean electronic permittivity. The principal indices are listed lowest first, and the birefringence is their spread.", "Tensors have x along a and y in the plane of a and b, and a Born tensor is that of the atom at its site's listed position, with a row for each direction of the field. An element's sites are numbered in the structure's order.", "The structure's stability wasn't tested in HSE06.", "The remaining notes are on the crystal's structure and ground state.", "The gap in r²SCAN is typically 20 to 30% too narrow, by our tests."], "structure": {"cell": {"a": 5.348, "c": 19.52}, "sites": [["Sr", "6c", 0, 0, 0.2049], ["Ca", "3a", 0, 0, 0], ["P", "6c", 0, 0, 0.4037], ["O", "6c", 0, 0, 0.3258], ["O", "18h", 0.1576, 0.8424, 0.5696]], "relaxed_in": "r²SCAN", "starting_structure": "a calculated one, made by putting other elements into a structure from the Materials Project or the Crystallography Open Database and relaxing it with the learned potential PET-OMat"}, "values": {"electronic_permittivity": 2.9, "refractive_index": 1.7, "principal_refractive_indices": [1.697, 1.697, 1.713], "birefringence": 0.015, "reflectance_below_the_gap": 0.068, "electronic_polarisability_Å3_per_formula_unit": 14.9, "electronic_permittivity_tensor": [[2.88, 0, 0], [0, 2.88, 0], [0, 0, 2.93]], "born_charges_e": [{"site": "Sr", "mean": 2.65, "tensor": [[2.53, 0, 0], [0, 2.53, 0], [0, 0, 2.89]]}, {"site": "Ca", "mean": 2.52, "tensor": [[2.57, 0, 0], [0, 2.57, 0], [0, 0, 2.42]]}, {"site": "P", "mean": 3.36, "tensor": [[3.32, 0, 0], [0, 3.32, 0], [0, 0, 3.43]]}, {"site": "O1", "mean": -1.78, "tensor": [[-1.31, 0, 0], [0, -1.31, 0], [0, 0, -2.71]]}, {"site": "O2", "mean": -1.83, "tensor": [[-2.14, 0.34, 0.28], [0.34, -1.74, -0.16], [0.31, -0.18, -1.61]]}]}, "ground_state": {"method": "r²SCAN", "program": "dft", "energy_above_hull_meV_per_atom": 14, "magnetic_order": "none"}, "run_times": {"this_property": ["HSE06 single point (13 atoms, 25 k-points): 6 s on 16 vCPUs (Intel Xeon).", "HSE06 DFPT permittivity and Born charges with their ground state (13 atoms, 25 k-points, further k-points of its own for the field's response): 39 s on 16 vCPUs (Intel Xeon).", "Together these used 12 vCPU-minutes."]}}